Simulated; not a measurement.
{"formula": "Sc3HfSi8", "space_group": "Pmm2", "property": "plasma frequency and Fermi velocity", "method": {"name": "r²SCAN", "program": "The DFT code and BoltzTraP2 26.3.1", "known_error": "In our tests on 28 metals, its plasma frequencies missed the measured ones by 13% in the median and were mostly too high, most of all in the magnets Fe and FeSn, at 1.7 and 2.6 times the measured."}, "notes": ["BoltzTraP2 interpolated the bands from 1235 irreducible k-points. The sums over the Fermi surface are at 300 K, without spin–orbit coupling. The plasma frequency is Drude's, unscreened. All electrons are taken to have one mean free path λ, which isn't calculated. Correlations that make electrons heavier are left out."], "values": {"plasma_frequency_eV": 4.55, "rms_fermi_velocity_1e5_m_per_s": 6.76, "resistivity_times_mean_free_path_1e-16_ohm_m2": 17.0, "lowest_plasma_frequency_eV": 2.61, "highest_plasma_frequency_eV": 5.38, "resistivity_times_mean_free_path_along_best_axis_1e-16_ohm_m2": 12.4, "resistivity_times_mean_free_path_along_worst_axis_1e-16_ohm_m2": 42.2}, "structure": {"cell": {"a": 3.659, "b": 3.71, "c": 14.714}, "sites": [["Sc", "1a", 0, 0, 0], ["Sc", "1b", 0, 0.5, 0.4956], ["Sc", "1c", 0.5, 0, 0.7899], ["Hf", "1d", 0.5, 0.5, 0.2904], ["Si", "1a", 0, 0, 0.3424], ["Si", "1a", 0, 0, 0.6432], ["Si", "1b", 0, 0.5, 0.146], ["Si", "1b", 0, 0.5, 0.8443], ["Si", "1c", 0.5, 0, 0.1469], ["Si", "1c", 0.5, 0, 0.4462], ["Si", "1d", 0.5, 0.5, 0.6426], ["Si", "1d", 0.5, 0.5, 0.9441]], "relaxed_in": "r²SCAN", "starting_structure": "a calculated one from the Materials Project"}, "ground_state": {"method": "r²SCAN", "program": "dft", "energy_above_hull_meV_per_atom": 48, "magnetic_order": "none"}, "notes_on_the_results": {"notes": ["The plasma frequency is 5.38 eV along a, 5.14 along b and 2.61 along c, with a root mean square of 4.55. On their own k-mesh, these sums have 0.29 states per eV and atom at the Fermi level.", "The resistivity times λ is 12.4 × 10⁻¹⁶ Ω m² along a, 13.8 along b and 42.2 along c, with a harmonic mean of 17.0."]}, "run_times": {"this_property": ["r²SCAN single point with band energies, 7 runs (12 atoms, 224 k-points): from 10 s (bands at 196 k-points) to 38 s (bands at 1,235 k-points) on 16 vCPUs (AMD EPYC), summing to 2.3 min.", "BoltzTraP2, band interpolation and Boltzmann transport, 4 runs (12 atoms, 6 bands): from 5 s (88 irreducible k-points) to 14 s (1,235 irreducible k-points) on 4 vCPUs (AMD EPYC), summing to 35 s.", "Together these used 40 vCPU-minutes."]}}